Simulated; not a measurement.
{"material": "amorphous SiO₂/largely crystalline HfO₂ with an oxide layer of 75% Ba and 25% W", "family": "dipole layers between amorphous silica and largely crystalline hafnia", "design": {"dopant": "W", "codopant": "Ba", "share": 75}, "added_cations_1e14_per_cm2": {"Ba": 5.44, "W": 1.81}, "method": "Learned potentials made this structure. NEP89 quenched the two films, and PET-MAD relaxed them, and then, with every mass set to 25 u, melted the middle of the stack at 5000 K, held it at 3200 K for 4.5 ps, cooled it to 1400 K in 9 ps and then to 100 K, and relaxed it. r²SCAN at 500 eV (PAW, Γ point, dipole correction) then relaxed it for up to 12 steps, towards 0.12 eV/Å. Atoms tagged 0 stayed where the potentials put them, and those tagged 2 moved as one body. The undoped stacks' and crystalline oxides' values were calculated beforehand in the DFT code, with the same PAW files. A threshold shift is the vacuum step of a blank, which is the same stack with a layer of HfO₂, less this stack's.", "check_against_measurements": "This method missed its check: for six elements, differences between mean shifts were 0.32 V off, where 0.25 was allowed and predicting no change gives 0.44. That supports a large change's direction, and not its size. The other quantities are unchecked. No measured shift was compared for Ba. No measured shift was compared for W.", "limits": "There is no silicon channel, gate metal or fixed charge, and the layer was put at the interface by hand. The potentials have no explicit long-range electrostatics. PET-MAD's energies favour large dipoles more than r²SCAN's do, so it probably exaggerates differences between layers. The slab's free faces can set its gap. The melt's height is fixed by an assumed volume for each oxide, which the added thickness mostly repeats.", "note": "This is one small glass. Its step scatters from glass to glass by 0.6 to 1.2 V, depending on the layer, so only the mean of many is a prediction. A state's shares are as the DFT code divides it among the atoms, and another division would give other shares.", "zero_of_the_shifts": "The blank only adds HfO₂ to HfO₂, which should shift nothing, yet its vacuum step lies 0.26 ± 0.05 V from that of the stack with no layer, for an unknown cause. So the zero of these shifts is unsure by about that much, and those from the blank were mostly more negative than the measured ones.", "threshold_shift_of_all_cells_V": {"mean": -1.109, "standard_error": 0.077, "cells": 126, "mean_from_the_stack_with_no_layer": -0.844}, "r2SCAN": {"vacuum_step_hafnia_less_silica_eV": 0.239, "slab_gap_eV": 3.773, "highest_filled_state_shares": {"Si": 0.0, "O": 0.96, "Hf": 0.04, "Ba": 0.0, "W": 0.0}, "lowest_empty_state_shares": {"Si": 0.0, "O": 0.43, "Hf": 0.03, "Ba": 0.03, "W": 0.51}, "threshold_shift_V": -1.09, "largest_force_left_eV_per_angstrom": 0.159, "dopants": {"Ba": {"effective_coordination_number": 5.15, "oxygen_bond_angstrom": 2.698, "share_of_its_oxygens_on_Si": 0.29, "share_of_its_oxygens_on_Hf": 0.54}, "W": {"effective_coordination_number": 4.23, "oxygen_bond_angstrom": 1.823, "share_of_its_oxygens_on_Si": 0.0, "share_of_its_oxygens_on_Hf": 0.56}}, "Si_O_Si_bridges": 46, "oxygens_on_one_Si": 4, "O_O_bonds": 0}, "structure_from_the_learned_potentials": {"cell_angstrom": [10.5, 10.5, 30.0], "elements": "Si O Si O O O O O O Si O O O O Si Si O Si O Si O O O O Si O Si Si O O Si O O Si Si Si O O O Si O Si O O O Si Si Si Si O O O O O O O O O O O Si Si O O Si O O Si O O O O O O O Hf Hf O O Hf O O O Hf O O Hf O Hf O O Hf O Hf O O Hf Hf O O Hf O O Hf O O O O Hf Hf Hf O O O O O Hf O Hf O O O O O O O O Hf Hf O O O Hf Hf Hf O O O O O O Hf Hf O O O O O O Ba W O Ba O Ba Ba O W O O Ba O Ba O", "tags": "00010100001101010001111001111001111101100101001000011001000111011110001111212111112121212121211111221211212122221112212222211211122122121222122211111111111111111111", "positions_angstrom": [[9.522, 5.212, 6.451], [1.116, 10.161, 7.662], [8.882, 2.516, 6.444], [1.48, 9.859, 11.789], [2.77, 6.05, 5.619], [8.424, 2.973, 12.583], [8.828, 3.955, 5.667], [6.67, 3.954, 9.017], [2.35, 8.626, 5.736], [1.227, 9.735, 6.072], [0.173, 7.689, 12.512], [8.893, 5.62, 12.485], [7.623, 1.512, 6.177], [4.56, 8.22, 10.196], [9.323, 7.994, 6.391], [3.345, 4.408, 9.187], [2.025, 3.406, 5.356], [4.542, 7.228, 8.902], [2.175, 1.933, 7.407], [2.559, 0.472, 11.28], [8.526, 1.116, 10.535], [0.181, 1.309, 9.175], [2.04, 1.921, 11.762], [5.944, 7.46, 8.083], [6.15, 8.318, 6.703], [4.009, 10.444, 11.766], [9.218, 7.133, 12.034], [10.171, 8.004, 9.476], [2.74, 0.532, 9.662], [8.635, 5.38, 7.819], [1.447, 2.0, 5.95], [6.332, 10.099, 10.566], [6.174, 2.146, 10.952], [7.081, 9.194, 13.344], [9.2, 4.122, 11.844], [1.884, 3.602, 11.647], [1.71, 0.561, 5.229], [4.275, 3.14, 9.531], [5.652, 8.681, 12.648], [3.375, 7.465, 6.187], [9.518, 6.581, 5.608], [7.117, 0.863, 11.269], [7.717, 8.217, 6.283], [4.241, 5.755, 9.568], [3.365, 7.484, 7.812], [2.111, 4.739, 6.332], [1.509, 8.165, 11.677], [8.258, 4.146, 8.794], [6.875, 0.624, 7.343], [3.033, 4.495, 7.628], [9.944, 7.774, 7.897], [7.36, 0.278, 12.793], [0.32, 3.811, 12.056], [5.924, 9.937, 6.796], [8.842, 2.826, 8.042], [9.794, 9.511, 9.859], [4.935, 7.755, 5.732], [0.576, 4.932, 6.831], [10.242, 9.147, 5.702], [1.182, 7.78, 10.093], [9.287, 0.413, 9.29], [5.796, 2.663, 9.455], [5.98, 1.523, 8.336], [9.163, 7.123, 10.403], [5.08, 9.333, 11.252], [8.955, 4.259, 10.232], [8.163, 8.158, 12.712], [1.67, 0.915, 8.559], [10.326, 1.927, 6.072], [8.086, 10.448, 8.189], [2.032, 4.151, 10.088], [2.826, 7.643, 12.37], [4.863, 1.022, 21.076], [9.769, 6.292, 18.89], [1.403, 4.656, 24.767], [1.526, 9.171, 18.083], [8.408, 6.101, 23.236], [6.513, 1.031, 19.117], [8.42, 8.819, 20.779], [10.01, 7.483, 20.52], [8.493, 3.564, 20.878], [10.269, 8.879, 19.03], [6.651, 2.265, 22.761], [10.3, 2.486, 20.608], [1.396, 2.212, 24.704], [6.764, 6.308, 19.099], [3.152, 3.508, 24.343], [1.376, 6.772, 21.016], [6.653, 3.515, 24.347], [1.406, 1.168, 21.202], [4.906, 9.906, 24.763], [3.007, 2.307, 20.629], [10.15, 7.508, 22.746], [3.292, 7.48, 20.648], [8.221, 1.07, 21.09], [8.637, 0.276, 17.402], [8.329, 10.399, 19.403], [4.805, 10.273, 19.342], [6.656, 10.235, 22.95], [8.409, 9.913, 24.761], [6.59, 2.41, 20.591], [3.156, 4.979, 22.951], [4.564, 2.134, 16.602], [6.701, 7.738, 20.571], [10.152, 10.234, 22.939], [4.701, 3.564, 20.546], [3.151, 2.258, 22.755], [9.725, 3.495, 18.5], [4.906, 0.849, 23.241], [10.156, 8.762, 24.329], [1.404, 0.846, 23.228], [10.145, 2.262, 22.749], [10.088, 1.045, 19.311], [1.487, 3.554, 20.212], [8.404, 6.252, 21.086], [8.404, 2.22, 24.713], [4.906, 6.097, 23.24], [7.096, 9.302, 14.912], [3.157, 8.76, 24.333], [6.666, 7.513, 22.754], [3.16, 7.506, 22.751], [3.158, 10.231, 22.943], [4.9, 4.658, 24.771], [2.822, 9.116, 19.619], [5.04, 6.287, 21.109], [1.405, 7.465, 24.699], [3.364, 1.33, 18.93], [10.2, 1.743, 17.324], [8.398, 4.856, 19.372], [8.416, 7.469, 24.711], [6.655, 4.986, 22.958], [4.97, 8.804, 20.764], [8.404, 0.853, 23.235], [1.405, 6.092, 23.232], [5.114, 5.11, 19.328], [4.899, 2.215, 24.717], [6.716, 3.752, 18.997], [4.911, 7.466, 24.709], [8.405, 4.663, 24.768], [10.155, 4.979, 22.947], [3.429, 6.218, 19.123], [6.661, 8.763, 24.339], [10.151, 3.509, 24.339], [1.407, 9.906, 24.754], [2.806, 0.779, 15.048], [7.348, 5.815, 16.305], [4.725, 4.87, 17.265], [1.574, 7.73, 16.825], [6.665, 9.061, 18.894], [1.433, 5.143, 17.915], [5.719, 5.326, 15.829], [9.434, 2.163, 15.599], [4.788, 5.736, 12.416], [2.939, 4.276, 12.579], [3.17, 8.655, 14.901], [8.454, 8.105, 16.879], [5.862, 4.027, 14.662], [3.04, 1.29, 16.74], [3.696, 10.014, 17.307], [1.736, 2.615, 17.018], [10.204, 1.395, 13.402], [1.06, 0.218, 16.982], [6.945, 1.498, 15.745], [4.906, 6.646, 14.938]]}, "structure_after_r2SCAN": {"cell_angstrom": [10.5, 10.5, 30.0], "elements": "Si O Si O O O O O O Si O O O O Si Si O Si O Si O O O O Si O Si Si O O Si O O Si Si Si O O O Si O Si O O O Si Si Si Si O O O O O O O O O O O Si Si O O Si O O Si O O O O O O O Hf Hf O O Hf O O O Hf O O Hf O Hf O O Hf O Hf O O Hf Hf O O Hf O O Hf O O O O Hf Hf Hf O O O O O Hf O Hf O O O O O O O O Hf Hf O O O Hf Hf Hf O O O O O O Hf Hf O O O O O O Ba W O Ba O Ba Ba O W O O Ba O Ba O", "tags": "00010100001101010001111001111001111101100101001000011001000111011110001111212111112121212121211111221211212122221112212222211211122122121222122211111111111111111111", "positions_angstrom": [[9.522, 5.212, 6.451], [1.116, 10.161, 7.662], [8.882, 2.516, 6.444], [1.496, 9.831, 11.734], [2.77, 6.05, 5.619], [8.372, 2.991, 12.541], [8.828, 3.955, 5.667], [6.67, 3.954, 9.017], [2.35, 8.626, 5.736], [1.227, 9.735, 6.072], [0.198, 7.674, 12.508], [8.926, 5.614, 12.494], [7.623, 1.512, 6.177], [4.463, 8.294, 10.105], [9.323, 7.994, 6.391], [3.34, 4.418, 9.198], [2.025, 3.406, 5.356], [4.542, 7.228, 8.902], [2.175, 1.933, 7.407], [2.559, 0.472, 11.289], [8.5, 1.124, 10.51], [0.176, 1.311, 9.159], [2.061, 1.921, 11.768], [5.944, 7.46, 8.083], [6.15, 8.318, 6.703], [4.027, 10.457, 11.756], [9.235, 7.13, 12.048], [10.159, 8.005, 9.483], [2.739, 0.545, 9.662], [8.635, 5.38, 7.819], [1.447, 2.0, 5.95], [6.3, 10.127, 10.464], [6.148, 2.144, 10.947], [7.004, 9.128, 13.251], [9.197, 4.113, 11.829], [1.867, 3.588, 11.663], [1.71, 0.561, 5.229], [4.27, 3.144, 9.504], [5.683, 8.557, 12.434], [3.375, 7.465, 6.187], [9.518, 6.581, 5.608], [7.092, 0.853, 11.232], [7.717, 8.217, 6.283], [4.246, 5.764, 9.579], [3.365, 7.484, 7.812], [2.111, 4.739, 6.332], [1.523, 8.157, 11.652], [8.258, 4.146, 8.794], [6.875, 0.624, 7.343], [3.033, 4.495, 7.628], [9.944, 7.774, 7.897], [7.277, 0.215, 12.734], [0.3, 3.776, 12.053], [5.924, 9.937, 6.796], [8.842, 2.826, 8.042], [9.795, 9.516, 9.857], [4.935, 7.755, 5.732], [0.576, 4.932, 6.831], [10.242, 9.147, 5.702], [1.168, 7.755, 10.076], [9.285, 0.415, 9.293], [5.787, 2.667, 9.451], [5.98, 1.523, 8.336], [9.14, 7.146, 10.417], [5.06, 9.352, 11.159], [8.967, 4.29, 10.216], [8.197, 8.143, 12.766], [1.67, 0.915, 8.559], [10.326, 1.927, 6.072], [8.086, 10.448, 8.189], [2.034, 4.148, 10.099], [2.819, 7.601, 12.357], [3.734, 0.816, 20.943], [8.7, 6.08, 18.774], [0.285, 4.465, 24.652], [0.472, 8.952, 17.997], [7.29, 5.91, 23.122], [5.426, 0.846, 19.016], [7.336, 8.622, 20.64], [8.91, 7.262, 20.414], [7.382, 3.373, 20.68], [9.222, 8.637, 18.899], [5.533, 2.074, 22.646], [9.2, 2.312, 20.505], [0.278, 2.022, 24.589], [5.611, 6.144, 18.968], [2.034, 3.317, 24.228], [0.274, 6.562, 20.897], [5.535, 3.324, 24.233], [0.304, 0.975, 21.082], [3.788, 9.716, 24.649], [1.909, 2.074, 20.513], [9.032, 7.317, 22.631], [2.182, 7.284, 20.543], [7.105, 0.884, 20.994], [7.596, 0.097, 17.324], [7.226, 10.227, 19.324], [3.752, 10.047, 19.231], [5.538, 10.044, 22.835], [7.291, 9.722, 24.646], [5.482, 2.23, 20.484], [2.038, 4.788, 22.837], [3.594, 1.882, 16.401], [5.611, 7.533, 20.468], [9.034, 10.043, 22.825], [3.568, 3.364, 20.458], [2.033, 2.067, 22.641], [8.685, 3.261, 18.382], [3.788, 0.659, 23.126], [9.038, 8.571, 24.215], [0.286, 0.656, 23.114], [9.026, 2.071, 22.635], [9.001, 0.826, 19.255], [0.41, 3.344, 20.066], [7.285, 6.054, 20.94], [7.286, 2.029, 24.598], [3.788, 5.906, 23.125], [6.76, 9.187, 14.792], [2.039, 8.569, 24.219], [5.548, 7.322, 22.64], [2.041, 7.316, 22.636], [2.04, 10.04, 22.828], [3.782, 4.468, 24.657], [1.726, 8.939, 19.55], [3.924, 6.087, 20.999], [0.287, 7.274, 24.584], [2.273, 1.159, 18.735], [9.166, 1.51, 17.275], [7.286, 4.655, 19.133], [7.297, 7.278, 24.597], [5.537, 4.795, 22.843], [3.882, 8.59, 20.645], [7.286, 0.663, 23.12], [0.287, 5.902, 23.118], [3.982, 4.925, 19.265], [3.781, 2.025, 24.602], [5.557, 3.563, 18.906], [3.793, 7.275, 24.595], [7.287, 4.472, 24.653], [9.036, 4.789, 22.832], [2.324, 6.031, 18.988], [5.543, 8.572, 24.225], [9.033, 3.318, 24.224], [0.289, 9.716, 24.639], [1.843, 0.378, 14.986], [6.768, 5.102, 16.808], [3.769, 4.698, 17.124], [0.597, 7.524, 16.719], [5.576, 8.873, 18.781], [0.341, 4.917, 17.793], [5.156, 5.026, 16.03], [8.494, 1.961, 15.522], [4.736, 5.782, 12.561], [2.884, 4.296, 12.61], [2.458, 8.25, 15.09], [7.433, 7.84, 16.893], [5.262, 3.874, 14.711], [2.073, 1.068, 16.651], [2.746, 9.761, 17.25], [0.759, 2.401, 16.724], [10.069, 1.478, 13.72], [0.059, 0.03, 16.932], [6.088, 1.229, 15.547], [4.829, 6.587, 15.206]]}, "run_times": ["melt and quench of 2 cells with the learned potential PET-MAD, 64 runs (164 atoms): 1,806 to 5,911 s each on 4 vCPUs (AMD EPYC, Intel Xeon).", "r²SCAN relaxation, 127 runs (164 atoms): 127 to 850 s each on 16 vCPUs (AMD EPYC, Intel Xeon).", "HSE06 single point, 4 runs (164 atoms): 457 to 719 s each on 16 vCPUs (AMD EPYC)."]}